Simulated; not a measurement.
{"formula": "Cu2CdSiSe2S2", "space_group": "C2", "property": "core-level binding energy in X-ray photoemission", "of": {"line": "Cu 2p3/2"}, "method": {"name": "HSE06 without the valence electrons' spin–orbit coupling, with a core electron taken out of one atom in a supercell of 48 atoms, and the valence electrons relaxed (ΔSCF)", "program": "dft", "known_error": "In our tests without moments, this calculation in HSE06 put 15 measured lines of elements past Ti too low by 0.4 to 2.8 eV, so only differences between one element's crystals should be set against measurements."}, "notes": ["The hole leaves the supercell charged. The DFT code adds 0.28 eV for its periodic images, with the electrons' permittivity of 7.4 to 7.7 that it gives in r²SCAN.", "Counted from the valence band's top, an energy tells as much of that top as of the atom's charge, and a spectrum that is counted from the Fermi level would lie higher.", "The energies are the calculation's own, with no measured line to set their scale. In the supercell, the DFT code's search for a lower state of the electrons was off. Satellites, vibrations and surfaces are left out.", "The remaining notes are on the crystal's structure and ground state.", "r²SCAN puts Cu's and Ag's filled d levels too high, so such a compound's gap is typically 0.6 to 1.1 eV too narrow, and can close."], "values": {"binding_energy_from_the_valence_band_top_eV": 929.51, "counted_from": "the valence band's top"}, "structure": {"cell": {"a": 11.878, "b": 5.59, "c": 5.598, "beta": 117.18}, "sites": [["Cu", "4c", 0.2504, 0, 0.2791], ["Cd", "2a", 0, 0.4972, 0], ["Si", "2b", 0, 0.018, 0.5], ["Se", "4c", 0.1342, 0.7866, 0.8546], ["S", "4c", 0.1269, 0.2277, 0.4059]], "relaxed_in": "r²SCAN", "starting_structure": "a calculated one from the Open Quantum Materials Database"}, "ground_state": {"method": "r²SCAN", "program": "dft", "energy_above_hull_meV_per_atom": 12, "magnetic_order": "none"}, "notes_on_the_results": {"notes": ["The same calculation in plain r²SCAN gives 935.46 eV. Part of that difference is the core's own, and alike in all of the element's crystals."]}, "run_times": {"this_property": ["HSE06 single point (8 atoms, 48 k-points): 12 s on 16 vCPUs (AMD EPYC).", "r²SCAN DFPT permittivity and Born charges with their ground state (8 atoms, 200 k-points, 8×8×8 k-mesh for the density and further k-points of its own for the field's response): 2.7 min on 16 vCPUs (Intel Xeon).", "pydefect, image-charge correction: 2 s on 4 vCPUs (AMD EPYC).", "HSE06 ΔSCF core-level binding energy from a ground state and a spin-polarised core-hole run (48 atoms, 8 k-points): 51 min on 32 vCPUs (Intel Xeon).", "r²SCAN single point (8 atoms, 48 k-points): 16 s on 4 vCPUs (Intel Xeon).", "r²SCAN ΔSCF core-level binding energy from a ground state and a spin-polarised core-hole run (48 atoms, 8 k-points): 3.0 min on 16 vCPUs (Intel Xeon).", "Together these used 29 vCPU-hours."]}}